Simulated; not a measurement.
{"film": "amorphous Ga–Zn oxide (Ga:Zn = 1:1)", "defect": "one H in an oxygen vacancy", "method": "Plane-wave PAW DFT in VASP 6.6.1, with the potentials In_d, Ga_d_GW, Zn, O and H, at 450 eV, in a periodic amorphous cell of about 72 metal atoms, made self-consistent at the one k-point (¼, ¼, ¼). Each run begins with a rough one in PBEsol, which in a charged cell gives a BRMIX warning, as it starts from neutral atoms. Every run is a single point at a structure that r²SCAN relaxed in our DFT code, in a cell that a learned potential had quenched. A defect's structure is a minimum from a search about one site. It needn't be the lowest there, nor its charge the stable one. The cell has one defect for about 100 O, and a uniform background cancels any charge. Its O are matched to the perfect film's by the least movement, which also names any vacant site, and a distance from the defect is from the nearest of that site and its H. r²SCAN and LAK are meta-GGAs, and HSE06 is a screened hybrid. A shift is a core electron's binding energy, as XPS sees it, less its element's mean in the perfect cell. An initial-state shift has no hole, and is that of the depth of r²SCAN's 1s level, for the metals too. A shift with the hole comes from the cost in total energy of taking an electron from one atom's O 1s, In 3d, Ga 2p or Zn 2p shell and out of the cell, while the valence electrons relax, without spin, and the atoms and the other core electrons are held. That cost less the 1s level's depth is set against its mean over eight O, or two atoms of that metal, drawn at random from the perfect cell, and the difference is added to the initial-state shift. A defect's cell is aligned with the perfect one on the levels of the half of the atoms that lie furthest from the defect. The atoms described are any hydroxyl's O, the nearest metal to any H on metal and, where electrons are trapped, the nearby metal or pair of metals whose spheres gain most s electrons in r²SCAN. Beside an H, those must also match the metals that hold the electrons in our DFT code. If that leaves no O or no metal, the most changed one is added, which is that within 4 Å whose 1s level the defect moves most, up or down. In, Ga and Zn count as bonded to O within 2.65, 2.35 and 2.5 Å, and to H within 2.45, 2.2 and 2.25, and H to O within 1.3.", "film's_making": "The film is modelled by 8 cubic, periodic and stoichiometric cells of 162 atoms, with no surface and no hydrogen of their own. A learned potential cooled each from a melt, at 10 K/ps from 1,900 to 700 K, at no pressure. r²SCAN relaxed the cells to zero pressure, though a cube keeps a shear stress of about 1 GPa, and aged them: it put a vacancy (neutral, and +2) or a proton at each O, or a hydride beside each metal atom, relaxed, undid that and relaxed again, and kept any form that was over 0.04 eV lower with no O–O or metal–metal bond. A wider search can still find lower ones. A sputtered or ALD film isn't made so, and its structure may differ.", "known_errors": "An initial-state shift can have the wrong sign beside a defect: in our first 450 or so defects, r²SCAN's hole added 0.4 to 1.0 eV at a hydroxyl, and took 0.3 to 1.0 eV from a metal with trapped electrons, 0.2 ± 0.1 from a hydride's metal and 0.1 ± 0.2 from an O beside a vacancy. Beside a charged defect that was alone, with no free carriers, the shifts would be roughly 0.2 eV higher for each positive charge and lower for each negative one, which can be 100% of them, and that isn't added. The few drawn atoms leave the zero of the shifts with a hole unsure by about 0.04 eV, or 8% of a shift of 0.5 eV. In five defects' cells, a cutoff of 600 eV or four k-points moved r²SCAN's shifts by at most 0.01 eV, or 2% of their mean size. Between gases, such shifts were within about 5% of those of PySCF with all electrons, though each metal had only two or three gases. No larger cell was tried, and no second code has repeated a film.", "lab_check": "Against hydroxyls' measured O 1s shifts in eight crystalline hydroxides and oxyhydroxides, r²SCAN's were 14% (0.16 eV) off on average, mostly too small, which passes our bar of 25%. LAK's and HSE06's were 12% off. In amorphous InGaZnO₄, ZnGa₂O₄ and ZnAl₂O₄, seven separations of O 1s from a metal's line, less the same in that metal's own oxide, were 92% (0.23 eV) off in r²SCAN, which misses that bar, though the sources themselves scatter by 0.1 to 0.3 eV. The shifts of metal–metal bonds in GaSe and InSe had the right sign and were 33% too small, but are too few for a test. No shift at a vacancy or a hydride was checked.", "series": "XPS shifts: single H atoms in oxygen vacancies in amorphous Ga–Zn oxide (Ga:Zn = 1:1)", "cell": {"name": "cell 2, site 115, from a later search", "atoms_with_no_defect": "Ga36 Zn36 O90", "side_Å": 12.53, "film's_density_g/cm³": 5.17}, "charge": "−1", "hydrogen_is": "H on metal", "metals_about_the_vacant_site_in_the_perfect_film": "Ga2Zn", "atoms_within_4_Å_of_the_defect_or_described_below,_by_their_numbers_in_this_cell,_xyz_in_Å": "the vacant site: 0.06 -2.50 -1.15; H 161: 0.00 0.00 0.00; Ga 17: 1.05 -2.32 -0.08; Zn 41: -0.32 -0.63 1.49; Zn 50: 0.36 1.60 -0.45; O 152: 1.59 -1.76 -1.76; Zn 49: -1.06 -3.51 -0.04; Ga 32: 0.49 -2.24 -3.18; O 90: 1.79 -1.22 1.32; O 127: -1.57 2.07 -0.24; O 103: -1.24 -2.73 -3.40; O 123: -2.34 -0.26 1.44; O 136: 1.90 2.12 0.74; Ga 33: 2.72 0.43 1.30; O 121: 2.32 -3.63 0.57; O 144: 1.72 1.64 -2.00; O 156: -2.54 -4.28 -1.21; Ga 21: -2.46 1.60 1.29; O 87: 1.44 -3.69 -3.83; O 149: -0.38 -5.46 0.28; Ga 30: 1.50 -5.28 0.16; O 160: 0.01 -0.56 3.38; Zn 52: 2.26 -0.13 -2.64; Zn 43: -2.02 -4.45 -3.19; O 97: 0.78 -0.69 -4.07; O 119: -2.29 -3.09 1.45; O 158: -1.89 0.49 -3.02; Zn 59: -2.75 1.72 -1.72; O 145: 1.89 -5.65 -1.58; Zn 40: -2.46 -1.26 -3.55; O 135: 3.70 0.29 -0.26; Ga 26: 2.69 -4.60 -2.86; O 150: -1.75 2.07 2.92; Ga 1: -3.43 -1.68 1.19", "about_this_form": ["Its H is bonded as at charge +1, and metals nearby trap the two further electrons. Except in Ga-rich films with no In, such forms nearly always lie over their site's form at +1 in HSE06, even with the Fermi level at the conduction edge."], "atoms": [{"line": "O 1s of atom 119", "is": "the most changed O within 4 Å", "neighbours_(and_how_many_O_each_metal_has)": "Ga at 1.83 Å (4 O), Ga at 1.84 Å (4 O), Zn at 1.97 Å (3 O)", "from_the_defect_Å": 3.55, "in_the_perfect_film": "Ga at 1.91 Å (4 O), Ga at 1.92 Å (4 O), Zn at 1.98 Å (4 O), Zn at 2.25 Å (4 O)", "moved_from_there_Å": 0.53, "initial-state_shift_in_r²SCAN_eV": -0.14, "of_which_the_change_from_the_perfect_film_eV": -0.95, "shift_with_the_hole_eV": {"r²SCAN": 0.0, "LAK": 0.01, "HSE06": 0.01}}, {"line": "Zn 2p of atom 41", "is": "the nearest metal to an H on metal", "neighbours": "O at 1.92, 2.06 and 2.19 Å; H at 1.65 Å; nearest metal Ga at 2.68 Å", "from_the_defect_Å": 1.65, "in_the_perfect_film": "O at 1.92, 1.96, 1.96 and 2.25 Å; nearest metal Zn at 2.96 Å", "moved_from_there_Å": 0.45, "initial-state_shift_in_r²SCAN_eV": 0.89, "of_which_the_change_from_the_perfect_film_eV": 0.34, "shift_with_the_hole_eV": {"r²SCAN": 0.34, "LAK": 0.32, "HSE06": 0.35}}, {"line": "Ga 2p of atom 17", "is": "a metal with a share of the trapped electrons", "neighbours": "O at 1.85, 1.92 and 1.94 Å; nearest metal Zn at 2.43 Å", "from_the_defect_Å": 1.47, "in_the_perfect_film": "O at 1.77, 1.85, 1.86 and 1.90 Å; nearest metal Ga at 3.07 Å", "moved_from_there_Å": 0.75, "s_electrons_gained_in_r²SCAN": 0.1, "initial-state_shift_in_r²SCAN_eV": -0.22, "of_which_the_change_from_the_perfect_film_eV": -0.16, "shift_with_the_hole_eV": {"r²SCAN": -0.61, "LAK": -0.66, "HSE06": -0.65}}, {"line": "Zn 2p of atom 49", "is": "a metal with a share of the trapped electrons", "neighbours": "O at 1.97, 2.03 and 2.09 Å; nearest metal Ga at 2.43 Å", "from_the_defect_Å": 1.87, "in_the_perfect_film": "O at 1.93, 1.94, 1.97 and 1.98 Å; nearest metal Zn at 2.92 Å", "moved_from_there_Å": 0.24, "s_electrons_gained_in_r²SCAN": 0.09, "initial-state_shift_in_r²SCAN_eV": 0.53, "of_which_the_change_from_the_perfect_film_eV": 0.44, "shift_with_the_hole_eV": {"r²SCAN": -0.12, "LAK": -0.16, "HSE06": -0.15}}], "other_atoms_within_4_Å": {"columns": "the atom (and its neighbours), its distance from the defect in Å, its initial-state shift in r²SCAN, and the change in that from the perfect film, in eV", "rows": ["Zn 50 (3 O and 1 H, was 3 O) 1.70 0.44 -0.27", "O 152 (Ga2Zn, was GaZn2) 1.81 -0.29 0.49", "Ga 32 (4 O) 2.09 -0.47 -0.27", "O 90 (Ga3Zn, was Ga2Zn) 2.54 -0.18 -0.73", "O 127 (GaZn2) 2.60 -0.34 -0.33", "O 103 (GaZn2) 2.61 -0.26 0.02", "O 123 (Ga2Zn) 2.76 0.09 -0.06", "O 136 (GaZn3) 2.93 -0.27 -0.06", "Ga 33 (4 O) 3.04 -0.11 -0.03", "O 121 (Ga3) 3.06 -0.03 -0.90", "O 144 (Zn4) 3.11 -0.08 -0.21", "O 156 (GaZn3) 3.15 -0.14 -0.20", "Ga 21 (4 O) 3.20 -0.14 -0.11", "O 87 (Ga3) 3.24 0.10 -0.15", "O 149 (GaZn3) 3.31 0.05 -0.14", "Ga 30 (4 O) 3.40 -0.10 -0.29", "O 160 (Zn4) 3.43 -0.06 -0.02", "Zn 52 (4 O) 3.48 -0.19 0.15", "Zn 43 (4 O) 3.51 -0.21 -0.03", "O 97 (Ga2Zn) 3.51 -0.69 -0.42", "O 158 (GaZn2) 3.59 -0.31 -0.04", "Zn 59 (5 O) 3.67 -0.10 -0.07", "O 145 (Ga2Zn) 3.67 0.05 -0.02", "Zn 40 (4 O) 3.70 0.01 -0.12", "O 135 (Ga2Zn) 3.72 -0.63 0.12", "Ga 26 (4 O) 3.78 0.07 -0.03", "O 150 (Ga2Zn2) 3.98 -0.44 -0.01", "Ga 1 (4 O) 4.00 0.04 -0.32"]}, "initial-state_shifts_in_r²SCAN_of_the_cell's_89_O": {"mean_change_from_the_perfect_film_of_the_18_within_4_Å_eV": -0.2, "greatest_eV": {"here": 0.93, "at_the_same_sites_in_the_perfect_film": 0.87}, "number_over_+0.8_eV": {"here": 1, "at_the_same_sites_in_the_perfect_film": 2}}, "rough_addition_to_the_shifts_beside_the_defect_if_it_were_alone,_with_no_background_or_free_carriers,_as_a_point_charge_in_the_film's_calculated_static_permittivity_eV": -0.25, "mean_seconds_for_one_hole_on_16_vCPUs,_with_the_last_two_starting_from_r²SCAN's_orbitals": {"the start in PBEsol": 207, "r²SCAN": 234, "LAK": 327, "HSE06": 2223}, "run_times": ["r²SCAN ground state, with core levels and field gradients, in VASP, 2 runs (162 atoms): 400 to 498 s each on 16 vCPUs (Intel Xeon).", "single points with a core hole in r²SCAN, then LAK, then HSE06, in VASP, 4 runs (162 atoms): 2,372 to 3,683 s each on 16 vCPUs (AMD EPYC, Intel Xeon).", "LAK ground state, with core levels and field gradients, in VASP (162 atoms): 595 s on 16 vCPUs (AMD EPYC).", "HSE06 ground state, with core levels and field gradients, in VASP (162 atoms): 3,596 s on 16 vCPUs (AMD EPYC)."]}